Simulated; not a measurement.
{"formula": "InSn3", "space_group": "P-6m2", "property": "relaxed structure and formation energy", "method": {"name": "r²SCAN", "program": "dft", "known_error": "On alloys and other crystals with few anions or none in our tests, it missed measured formation enthalpies by 0.05 eV per atom and volumes by 1.5% on average. Its competing phases and elements may have used any of our builds. Put on one zero, their energies agreed within 0.13 meV per atom in nine of ten, but about one magnetic run in fifty ended in another state."}, "notes": ["A learned potential took the relaxation's first steps, and DFT finished it. No distortion of lower symmetry was looked for, except any that an order of spins or orbitals brings, so the crystal may be unstable against one.", "The values with spin–orbit coupling rest on a further run, with no atom moved. All the others leave it out.", "The hull is built from a list of measured and predicted phases of these elements, in the same method. Most of those were relaxed by a learned potential and then loosely by DFT, which in a few left the potential's cell as it was.", "The states at the Fermi level are averaged over about 0.1 eV.", "A label such as Sn1 counts that element's sites, in the structure's order.", "The formation energy is relative to tetragonal In and grey Sn.", "The relaxed crystal is itself among the listed phases, one from the Materials Project.", "r²SCAN puts grey tin, the reference for Sn, about 0.1 eV per atom too far below white tin, the metal (against the real difference in Mehl et al., arXiv:2010.07168). So a metal's formation energy can be about 0.1 eV too high for each Sn atom, as our fit to measured intermetallics also finds, with a wide scatter. That changes its energy above the hull only where elemental Sn is a competing phase."], "values": {"formation_energy_eV_per_atom": 0.186, "energy_above_hull_meV_per_atom": 186, "cohesive_energy_eV_per_atom": 2.86, "band_gap_eV": 0.0, "states_at_fermi_level_per_eV_per_atom": 0.54, "unenhanced_sommerfeld_coefficient_mJ_per_K2_per_mol_of_atoms": 1.27, "density_g_per_cm3": 7.29, "volume_Å3_per_atom": 26.82, "magnetic_order": "none", "formation_energy_with_spin_orbit_eV_per_atom": 0.19, "band_gap_with_spin_orbit_eV": 0.0, "states_at_fermi_level_with_spin_orbit_per_eV_per_atom": 0.54, "dimensions_of_bonding": 3, "is_polar": false, "nearest_neighbours_Å": {"In–In": 3.33, "Sn–Sn": 3.33}, "neighbours": {"In": "6 In at 3.33 Å and 6 Sn at 3.39 Å [anticuboctahedron]", "Sn1": "12 Sn (6 at 3.33 and 6 at 3.38 Å) [anticuboctahedron]", "Sn2": "9 Sn (6 at 3.33 and 3 at 3.38 Å) and 3 In at 3.39 Å [anticuboctahedron]"}, "lowest_mixture_of_other_formulas": [{"formula": "Sn", "share_of_atoms": 0.75}, {"formula": "In", "share_of_atoms": 0.25}], "energy_above_that_mixture_meV_per_atom": 186}, "structure": {"cell": {"a": 3.335, "c": 11.138}, "sites": [["In", "1a", 0, 0, 0], ["Sn", "1b", 0, 0, 0.5], ["Sn", "2h", "1/3", "2/3", 0.25]], "relaxed_in": "r²SCAN", "before_relaxation": {"source": "a calculated one from the Alexandria database", "space_group": "P-6m2", "cell": {"a": 3.337, "c": 11.409}, "sites": [["In", "1a", 0, 0, 0], ["Sn", "1b", 0, 0, 0.5], ["Sn", "2h", "1/3", "2/3", 0.2494]]}}, "notes_on_the_results": {"notes": ["Another structure of this formula, one from the Materials Project in space group P6_3/mmc, lies 7 meV per atom below the crystal. That structure has a formation energy of 0.179 eV per atom and 26.8 Å³ per atom, and is listed with 8 atoms in its primitive cell. On its own mesh of k-points, that structure's gap is zero in r²SCAN.", "No moments survive from a start with parallel spins."]}, "run_times": {"relaxation_and_ground_state": ["The learned potential PET-MAD, first guess at the structure, which DFT may not use (4 atoms): 11 s on 4 vCPUs (AMD EPYC).", "r²SCAN single point, 3 runs (4 atoms): from 7 s (484 k-points, light settings) to 12 s (484 k-points, spin-polarised, light settings) on 4 vCPUs (Intel Xeon), summing to 30 s.", "r²SCAN relaxation (4 atoms, 484 k-points, 10 steps): 31 s on 4 vCPUs (Intel Xeon).", "r²SCAN relaxation (4 atoms, 2,400 k-points, 8 steps): 22 s on 16 vCPUs (Intel Xeon).", "r²SCAN single point with band energies (4 atoms, 576 k-points, bands at 184 k-points): 15 s on 4 vCPUs (Intel Xeon).", "r²SCAN single point with density of states (4 atoms, 1,734 k-points): 29 s on 4 vCPUs (Intel Xeon).", "r²SCAN+SOC single point with density of states (4 atoms, 1,734 k-points): 19 s on 16 vCPUs (Intel Xeon).", "Together these used 19 vCPU-minutes."]}}